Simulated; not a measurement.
{"formula": "CeTh3N4", "space_group": "Cmmm", "property": "Bader charges", "method": {"name": "r²SCAN, with Bader's analysis of the density", "program": "our DFT code", "known_error": "In our tests on over 100 crystals, our DFT code's and VASP's mean charges of an element differed by 0.01 e in the median, and by about 0.3 e at most, in perchlorates, where our DFT code's match a calculation with all the electrons."}, "notes": ["A Bader charge is not an oxidation state: in a salt it's usually smaller, and in an alloy it also counts how the atoms share the space.", "Our own script averages the atoms' charges, and gives any maximum of the density on a bond between two like atoms of a non-metal or metalloid to those atoms.", "Electrons between the atoms, as in an electride, count as an atom's unless the density has a maximum there.", "The values leave out spin–orbit coupling.", "The remaining notes are on the crystal's structure and ground state.", "r²SCAN leaves the 4f electron of trivalent Ce at the Fermi level, which can make an insulator a metal. A partly filled 4f shell has several states in r²SCAN, and a calculation can end in one that is up to 0.1 eV per atom above the lowest.", "r²SCAN can give a metal moments that are too large, or that the real one lacks, and can choose the wrong order."], "structure": {"cell": {"a": 7.287, "b": 10.312, "c": 3.652}, "sites": [["Ce", "2a", 0, 0, 0], ["Th", "2b", 0.5, 0, 0], ["Th", "4f", 0.25, 0.25, 0.5], ["N", "4h", 0.2554, 0, 0.5], ["N", "4i", 0, 0.2524, 0]], "relaxed_in": "r²SCAN", "starting_structure": "a calculated one from the Alexandria database"}, "values": {"mean_charges_e": {"Ce": 1.59, "Th": 2.01, "N": -1.91}, "mean_basin_volumes_Å3": {"Ce": 19.0, "Th": 20.2, "N": 14.4}}, "ground_state": {"method": "r²SCAN", "program": "our DFT code", "energy_above_hull_meV_per_atom": 1, "magnetic_order": "antiferromagnetic"}, "run_times": {"this_property": ["Our DFT code, r²SCAN single point with Bader charges (16 atoms, 7×7×7 k-mesh, spin-polarised): 46 s on 16 vCPUs (Intel Xeon)."]}}